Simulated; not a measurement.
{"formula": "MgAu5", "space_group": "C2/m", "property": "optical response and colour of a metal", "method": {"name": "r²SCAN", "program": "dft", "known_error": "In our tests on 21 metals, its reflectance near 633 nm missed the measured one by 4 percentage points in the median, but by 19 to 28 in copper, TiN and AuAl₂, and in an earlier test by 38 in VN."}, "notes": ["The spectrum is that of independent particles, without local fields or spin–orbit coupling. The free electrons' damping isn't calculated, but taken as 0.1 eV. The transitions between bands are smeared by 0.1 eV, and their lifetimes, which would smooth peaks and dips, are left out.", "A reflectance is a flat surface's at normal incidence, and the colour is that of its mirror reflection in daylight. They and ε are means over polarisations. The film is free-standing and has that mean ε, and the sunlight is AM1.5G. The sphere is far smaller than the wavelength, and a value for a range is a mean over photon energy.", "r²SCAN puts the filled d bands of Au too high, so any transitions from them begin too low, in a true metal by some tenths of an eV.", "The lowest plasmon is taken as the first energy at which ε₁ rises through zero with an ε₂ under 2, or under 5 if that zero is sharp."], "caution": "The crystal's structure or ground state is in some doubt; see the notes after the results.", "values": {"unscreened_plasma_energy_of_free_electrons_eV": 7.45, "least_unscreened_plasma_energy_over_polarisations_eV": 7.05, "polarisation_of_plasmon_and_onset": "in the direction in which the crystal conducts best", "lowest_plasmon_eV": null, "interband_onset_eV": null, "reflectance_percent": {"450 nm": 48, "550 nm": 66, "633 nm": 81, "650 nm": 82}, "permittivity_at_633_nm": {"ε1": -13, "ε2": 6.2}, "interband_ε2": {"0.5 eV": 89, "0.75 eV": 44, "1 eV": 22, "1.25 eV": 12, "1.5 eV": 7.9, "2 eV": 5.3, "3 eV": 8.6, "5 eV": 4.5}, "plasmonic_quality_−ε1/ε2_at_633_nm": 2.1, "colour_CIELAB": {"L*": 85, "a*": 6, "b*": 18, "C*": 19}, "sunlight_absorbed_by_an_opaque_piece_percent": 22, "daylight_through_a_10_nm_film_percent": 48, "width_of_hyperbolic_range_eV": 0.0, "absorption_of_a_small_sphere_in_water_um2_per_um3": {"400 to 700 nm": 28, "700 to 1350 nm": 1.8}, "mean_interband_ε2_from_800_to_2500_nm": 29}, "structure": {"cell": {"a": 9.344, "b": 4.073, "c": 5.787, "beta": 108.72}, "sites": [["Mg", "2a", 0, 0, 0], ["Au", "2c", 0, 0, 0.5], ["Au", "4i", 0.3339, 0, 0.1648], ["Au", "4i", 0.3385, 0, 0.6732]], "relaxed_in": "r²SCAN", "starting_structure": "a calculated one from the Alexandria database"}, "ground_state": {"method": "r²SCAN", "program": "dft", "energy_above_hull_meV_per_atom": 11, "magnetic_order": "none"}, "notes_on_the_results": {"notes": ["The free electrons' plasma energy is 7.45 eV (8.1 at 9° from a, 7.2 nearly perpendicular to the ab plane and 7.1 along b). The plasmon is given for light polarised in the direction in which the crystal conducts best. That polarisation's ε₁ first rises through zero at 5.68 eV, but with an ε₂ of 4.0 that is too damped to count as a plasmon. With such a loss a zero counts only if its width is under a fifth of its energy, and this one's width is more than that energy. That polarisation has no plasmon up to 24 eV.", "Up to 8 eV, the mean ε₂ of the transitions between bands has a local peak of 8.7 at 2.9 eV. For light polarised in the direction in which the crystal conducts best, the ε₂ of the transitions between bands is already over 1 at 0.3 eV, the lowest energy that is looked at, so no onset is given.", "At 633 nm, depending on the polarisation, the reflectance runs from 79 to 84%, a contrast of 5 points.", "The absorption of a small sphere of it in water has no strong, clear peak between 0.5 and 5 eV, but rises to 86 μm² per μm³ by 5 eV. The sphere's plasmon needs ε₁ near −3.5 and a small ε₂.", "From 5.68 eV to 5.92 eV, ε₁ is negative for one polarisation and positive for another. But to count as hyperbolic it has to be larger in size than ε₂ in both, and no such range is 0.05 eV wide. Within that stretch it comes nearest at 5.83 eV, where ε is −0.16 + 3.9i at 37° from c and 0.17 + 4.0i at 18° from a.", "The remaining notes are on the crystal's structure and ground state.", "Another structure of this formula, one from Alexandria in space group Cmmm, lies 7 meV per atom below the crystal."]}, "run_times": {"this_property": ["r²SCAN single point with independent-particle optics (6 atoms, 576 k-points, 87 bands, k·p interpolation between the k-points): 97 s on 4 vCPUs (AMD EPYC)."]}}